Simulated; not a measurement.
{"formula": "MoAl5", "space_group": "P6_322", "property": "pair of antisites", "of": {"defect": "Al and Mo on each other's sites", "charge": 0}, "method": {"name": "r²SCAN supercell, relaxed in a fixed cell", "program": "dft", "known_error": "It wasn't checked against measurement; in seven tests a larger cell changed it by up to 0.34 eV, and may change it by more where the two atoms aren't neighbours or leave their sites."}, "notes": ["Two nearby atoms of unlike elements, from among Al and Mo, were exchanged in a supercell of 48 atoms that repeats every 9.7 Å, and all atoms were relaxed in the fixed cell.", "An element's sites are numbered in the order in which the structure lists them."], "structure": {"cell": {"a": 4.873, "c": 8.83}, "sites": [["Mo", "2c", "1/3", "2/3", 0.25], ["Al", "2b", 0, 0, 0.25], ["Al", "2d", "1/3", "2/3", 0.75], ["Al", "6g", 0.6629, 0, 0]], "relaxed_in": "r²SCAN", "starting_structure": "a measured one from the Crystallography Open Database"}, "values": {"energy_to_exchange_two_nearby_atoms_eV": 2.25}, "ground_state": {"method": "r²SCAN", "program": "dft", "energy_above_hull_meV_per_atom": 0, "magnetic_order": "none"}, "notes_on_the_results": {"notes": ["The cheapest pair is Al1–Mo (2.81 Å), whose exchange takes 2.25 eV.", "The mean distance to the atoms that were nearest to each site goes from 2.78 to 2.79 Å with Mo on Al1's site and from 2.77 to 2.80 Å with Al on Mo's site.", "A learned potential (PET-OMat) gave DFT its first guesses, and found no other low minimum by pushing the atoms around this pair, leaving aside any in which it goes back. Also relaxed: Al3–Mo (2.74 Å), 0.23 eV higher; Al2–Mo (2.81 Å), 0.69 eV higher."]}, "run_times": {"this_property": ["The learned potential PET-OMat, relaxations of a supercell with an antisite pair (48 atoms, 3 defect positions): 21 s on 16 vCPUs (AMD EPYC).", "r²SCAN relaxation in a fixed cell, 4 runs (48 atoms, 3×3×3 k-mesh): from 95 s to 2.5 min (both of those: 4 steps) on 16 vCPUs (AMD EPYC), summing to 7.5 min.", "r²SCAN single point, 7 runs (48 atoms): from 54 s (3×3×3 k-mesh, spin-polarised) to 2.9 min (192 k-points) on 16 vCPUs, summing to 12 min.", "r²SCAN single point, 2 runs (12 atoms): 4 s (108 k-points) and 21 s (768 k-points) on 4 vCPUs (AMD EPYC).", "Together these used 5.3 vCPU-hours.", "Its runs, timed or not, include those on the perfect crystal."]}}